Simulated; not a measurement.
{"formula": "Y4NiSe2S", "space_group": "P2/m", "property": "plasma frequency and Fermi velocity", "method": {"name": "r²SCAN", "program": "The DFT code and BoltzTraP2 26.3.1", "known_error": "In our tests on 28 metals, its plasma frequencies missed the measured ones by 13% in the median and were mostly too high, most of all in the magnets Fe and FeSn, at 1.7 and 2.6 times the measured."}, "notes": ["BoltzTraP2 interpolated the bands from 1170 irreducible k-points. The sums over the Fermi surface are at 300 K, without spin–orbit coupling. The plasma frequency is Drude's, unscreened. All electrons are taken to have one mean free path λ, which isn't calculated. Correlations that make electrons heavier are left out.", "These are the figures of the magnetic order that is given, and can change much with that order."], "caution": "The crystal's structure or ground state is in some doubt; see the notes after the results.", "structure": {"cell": {"a": 7.027, "b": 3.914, "c": 7.078, "beta": 108.77}, "sites": [["Y", "2m", 0.2485, 0, 0.7695], ["Y", "2n", 0.2309, 0.5, 0.2238], ["Ni", "1a", 0, 0, 0], ["Se", "1f", 0, 0.5, 0.5], ["Se", "1g", 0.5, 0, 0.5], ["S", "1e", 0.5, 0.5, 0]], "relaxed_in": "r²SCAN", "starting_structure": "a calculated one from the Alexandria database"}, "values": {"plasma_frequency_eV": 2.28, "rms_fermi_velocity_1e5_m_per_s": 3.27, "resistivity_times_mean_free_path_1e-16_ohm_m2": 32.7, "lowest_plasma_frequency_eV": 1.73, "highest_plasma_frequency_eV": 2.65, "resistivity_times_mean_free_path_along_best_axis_1e-16_ohm_m2": 23.6, "resistivity_times_mean_free_path_along_worst_axis_1e-16_ohm_m2": 58.5}, "ground_state": {"method": "r²SCAN", "program": "dft", "energy_above_hull_meV_per_atom": 38, "magnetic_order": "antiferromagnetic", "kind_of_order_is_decided_in_this_method": false}, "notes_on_the_results": {"notes": ["The plasma frequency is 2.65 eV along b, 2.37 at 8° from the normal to the bc plane and 1.73 at 8° from c, with a root mean square of 2.28. On their own k-mesh, these sums have 0.43 states per eV and atom at the Fermi level.", "The resistivity times λ is 23.6 × 10⁻¹⁶ Ω m² along b, 31.2 at 9° from the normal to the bc plane and 58.5 at 9° from c, with a harmonic mean of 32.7.", "The remaining notes are on the crystal's structure and ground state.", "The magnetic order is undecided, since the lowest states are too close to rank with confidence. Only some starts reach its moments, and DFT often gives such a metal moments that the real one lacks, so this one's may not be real."]}, "run_times": {"this_property": ["r²SCAN single point with band energies, 8 runs (16 atoms, 240 k-points, spin-polarised): from 42 s (bands at 65 k-points) to 1.9 min (bands at 585 k-points) on 16 vCPUs (AMD EPYC), summing to 11 min.", "BoltzTraP2, band interpolation and Boltzmann transport, 4 runs (16 atoms): from 2 s (16 bands, 65 irreducible k-points) to 7 s (16 bands, 1,170 irreducible k-points) on 4 vCPUs, summing to 15 s.", "Together these used 3.0 vCPU-hours."]}}